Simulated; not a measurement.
{"formula": "CrNi12Sb3", "space_group": "P4/mmm", "property": "magnetic ground state among collinear orders", "method": {"name": "r²SCAN", "program": "dft", "known_error": "On metals of V to Ni other than oxides and halides in our tests, it told rightly whether a magnet has a net moment or is an antiferromagnet in 82 of 96, made strong magnets' net moments 14% too large on average, and gave moments to 13 of 22 that have no magnetic order. Its competing phases and elements may have used any of our builds. Put on one zero, their energies agreed within 0.13 meV per atom in nine of ten, but about one magnetic run in fifty ended in another state."}, "notes": ["The moments are spins alone, and a site's is that within a sphere whose radius is about 0.4 of its atom's shortest bond.", "A label such as Ni1 counts that element's sites, in the structure's order.", "The values with spin–orbit coupling rest on a further run, with no atom moved and the spins started along c. All the others leave it out.", "The polarisation is averaged over about 0.1 eV.", "Moments that are too large can reverse the polarisation's sign, as they do in iron.", "r²SCAN puts the magnetic metals Cr, Fe and Co too low in energy beside many of their compounds, so one that has been made can seem unstable, most of all where that element is among its competing phases.", "In our tests r²SCAN made most magnetic metals' net moments too large, a few by over half. A weak moment can be several times too large, and even a large one may not be real."], "caution": "Some of these results are doubtful; see the notes after them.", "values": {"magnetic_order": "ferromagnetic", "kind_of_order_is_decided_in_this_method": false, "net_moment_μB_per_formula_unit": 3.8, "magnetisation_T": 0.23, "site_moments_μB": {"Cr": 2.65, "Ni1": -0.09, "Ni2": 0.1, "Ni3": 0.19, "Ni4": 0.05, "Ni5": 0.11}, "spin_polarisation_at_fermi_level_percent": 40, "with_spin_orbit": {"sizes_of_spin_moments_μB": {"Cr": 2.64, "Ni": {"from": 0.06, "to": 0.18}}, "net_spin_moment_μB_per_formula_unit": 3.91}, "without_it_on_the_same_k_points": {"sizes_of_spin_moments_μB": {"Cr": 2.64, "Ni": {"from": 0.06, "to": 0.18}}, "net_spin_moment_μB_per_formula_unit": 3.92}, "list_of_orders": [{"order": "parallel spins", "energy_meV_per_magnetic_atom": 0}, {"order": "spins opposed in none of the Cr–Cr pairs at 3.67 Å and all at 14.52 Å", "energy_meV_per_magnetic_atom": 13.7}, {"order": "spins opposed in 1/4 of the Cr–Cr pairs at 3.67 Å and none at 14.52 Å", "energy_meV_per_magnetic_atom": 38}, {"order": "spins opposed in all of the Cr–Cr pairs at 3.67 Å and none at 14.52 Å", "energy_meV_per_magnetic_atom": 61}]}, "structure": {"cell": {"a": 3.666, "c": 14.516}, "sites": [["Cr", "1a", 0, 0, 0], ["Ni", "1c", 0.5, 0.5, 0], ["Ni", "1d", 0.5, 0.5, 0.5], ["Ni", "2h", 0.5, 0.5, 0.2474], ["Ni", "4i", 0, 0.5, 0.1166], ["Ni", "4i", 0, 0.5, 0.3724], ["Sb", "1b", 0, 0, 0.5], ["Sb", "2g", 0, 0, 0.2421]], "relaxed_in": "r²SCAN", "starting_structure": "a calculated one from the Alexandria database"}, "ground_state": {"method": "r²SCAN", "program": "dft", "energy_above_hull_meV_per_atom": 37}, "notes_on_the_results": {"notes": ["By their coarse meshes of k-points, the list's energies can be several meV off.", "The magnetic order is undecided, since the lowest states are too close to rank with confidence. One of them has opposed spins and no net moment, and the values are for another.", "This is the lowest state found from eight collinear starts. The list's distances and energies, per Cr, are from rougher runs with fewer k-points, on the structure relaxed from parallel spins. With the full k-points, and relaxed only where that promised a gain, the best other state lies 2.5 meV per Cr higher. The list leaves out further states, from +62 up."]}}